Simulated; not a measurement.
{"formula": "Cu2O", "space_group": "Pn-3m", "property": "a dopant's or impurity's charge states, levels and formation energy", "of": {"defect": "Sr on Cu's site"}, "series": ["Guests on Cu's site in Cu2O (Pn-3m)", "Sr on Cu's site in different crystals"], "results": {"r²SCAN": {"method": {"name": "r²SCAN supercell at one k-point, searched from several starting structures in PBEsol, corrected for its size, and set against HSE06's band edges, with the energies of the states that are stable or nearly so from a larger supercell of 120 atoms", "program": "VASP 6.6.1 for the supercells and the alignment of the band edges, and our DFT code for the host's permittivities, gap in HSE06 and competing phases, with our own scripts for the search, the relaxations and the size correction", "known_error": "As it's run here, 16 levels of single donors were 0.12 eV from measured ones on average, or 39% of their mean depth. It gave no value for 4 more, which may be the harder ones. The tests of the method as it's run here weren't blind: the calculation, and our rules for which values count, were refined after results on those cases had been seen, though nothing was fitted to them. With earlier builds and no larger supercell, a blind test missed our pass mark on 20 donors, whose depths were 0.15 eV from measured ones on average (75% of the mean depth). Formation energies were checked only for 8 interstitial 3d metals in Si, and were 0.43 eV (16%) from measured ones on average, and mostly too low.", "formation_energies": "They are VASP's, all raised by 0.09 eV, which is our DFT code's difference from it on single points at a charge of +1, each with its own elements. That is because VASP's PAW files here are lighter."}, "values": {"host_band_gap_in_HSE06_eV": 2.03, "stable_charges": [1, 0], "further_charges_may_be_stable": true, "transition_levels": [{"charges": "+1/0", "rests_on": "a hydrogen-like model with r²SCAN's band mass", "above_valence_band_eV": 1.88, "below_conduction_band_eV": 0.15, "kind": "shallow donor"}], "formation_energy_with_fermi_level_at_valence_band_top_eV": {"+1": 0.86, "0": 2.74}, "formation_energy_with_fermi_level_in_mid_gap_eV": 1.88, "growth_for_these_energies": {"favours_the_defect": "most", "chemical_potentials_from_elements_at_0_K_eV": {"Sr": -4.61, "Cu": 0.0}, "in_equilibrium_with": ["the phases into which the crystal would decompose, in its place", "solid CuO from the Materials Project", "solid SrCuO₂ from the Materials Project"]}}, "bader_charges": {"method": "Bader's partition of r²SCAN's density in our DFT code, on VASP's structures and spins, in units of e. They are usually much smaller than formal charges.", "by_the_cell's_charge": {"+1": {"guest": 1.54, "atom_that_it_replaces": 0.57, "nearest_neighbours": [{"element": "O", "count": 4, "mean_charge": -1.19, "in_the_perfect_crystal": -1.15}]}}}, "second_code": {"method": "Our DFT code repeated the stable states in r²SCAN as single points on VASP's structures and spins, with its own PAW files and its own energies of the elements. It then searched each for a lower electronic state, with the spin free and the atoms held. The structures, the band edges, any change in a larger supercell and any hydrogen-like estimate are taken from the first calculation, so those aren't checked.", "formation_energy_from_the_elements_in_mid_gap": {"VASP_eV": -2.83, "dft_eV": -2.74, "difference_as_percent": 3.3}, "search_by_charge": {"+1": "It found no state more than 0.05 eV lower."}}}, "HSE06": {"method": {"name": "HSE06 supercell at one k-point, with the atoms relaxed from where r²SCAN left them after a search in PBEsol, and corrected for its size, with r²SCAN's changes of energy in a larger supercell of 120 atoms", "program": "Our DFT code, after the semilocal runs in VASP 6.6.1, with our own scripts for the search, the relaxations and the size correction", "known_error": "As it's run here, 19 levels of single donors were 0.10 eV from measured ones on average, or 32% of their mean depth. It gave no value for 1 more, which may be the harder ones. The tests of the method as it's run here weren't blind: the calculation, and our rules for which values count, were refined after results on those cases had been seen, though nothing was fitted to them. With an earlier build of VASP, no larger supercell and the atoms held, a blind test missed our pass mark on 20 donors, whose depths were 0.13 eV from measured ones on average (59% of the mean depth)."}, "values": {"host_band_gap_eV": 2.03, "stable_charges": [1, 0], "further_charges_may_be_stable": true, "transition_levels": [{"charges": "+1/0", "above_valence_band_eV": 1.73, "below_conduction_band_eV": 0.3, "doubt": "One of its states may have a widely spread carrier, so it is less sure"}]}}, "DD-RSH-CAM": {"method": {"name": "DD-RSH-CAM supercell at one k-point, with the atoms relaxed from where r²SCAN left them after a search in PBEsol, and corrected for its size, with r²SCAN's changes of energy in a larger supercell of 120 atoms", "program": "Our DFT code, after the semilocal runs in VASP 6.6.1, with our own scripts for the search, the relaxations and the size correction", "known_error": "As it's run here, 20 levels of single donors were 0.15 eV from measured ones on average, or 50% of their mean depth, and mostly too deep. The tests of the method as it's run here weren't blind: the calculation, and our rules for which values count, were refined after results on those cases had been seen, though nothing was fitted to them. With an earlier build of VASP, no larger supercell and the atoms held, a blind test missed our pass mark on 17 donors, whose depths were 0.19 eV from measured ones on average (79% of the mean depth)."}, "values": {"host_band_gap_eV": 2.34, "stable_charges": [1, 0], "further_charges_may_be_stable": true, "transition_levels": [{"charges": "+1/0", "above_valence_band_eV": 1.88, "below_conduction_band_eV": 0.46, "doubt": "One of its states may have a widely spread carrier, so it is less sure"}]}}}, "agreement": "The functionals r²SCAN, HSE06 and DD-RSH-CAM agree that this defect can turn positive (a donor level), and that it is stable at a charge of +1 and 0. A level counts here however deep it is, and needn't dope the crystal. Further charges may be stable in each. The one level that can be compared is (+1/0): r²SCAN, HSE06 and DD-RSH-CAM put it 93%, 85% and 80% of the way up their gaps, and differ by 13% of the gap. In r²SCAN it is taken as shallow, with a hydrogen-like model's depth. These results aren't independent: the hybrids start from r²SCAN's structures and spins, or from each other's, and try no other charge, and r²SCAN takes HSE06's band edges.", "formation_energy_from_the_elements_in_mid_gap": {"about": "The guest comes from its element at 0 K, and any atom that it replaces returns to its own, so no compound limits their chemical potentials. The Fermi level is in the middle of HSE06's gap, and each method has its own lowest charge there. The elements have r²SCAN's structures and magnetic orders in each method, but for weak moments and moves worth under 0.05 eV, and any change that r²SCAN found in a larger supercell is added in each. Unless it's noted otherwise, the r²SCAN and rev-vdW-DF2 values are VASP's, shifted by our DFT code's difference from it on single points in r²SCAN. The HSE06 value comes from the same code and supercells as its levels, with no dispersion forces. The rev-vdW-DF2 value comes from single points in VASP on r²SCAN's structures and spins, at each charge within 0.5 eV of the lowest in r²SCAN. HSE06's and rev-vdW-DF2's formation energies haven't been checked against measurements.", "r²SCAN": {"program": "VASP, shifted towards our DFT code", "charge": 1, "energy_eV": -2.74}, "HSE06": {"program": "our DFT code", "charge": 1, "energy_eV": -1.92, "by_charge_with_fermi_level_at_valence_band_top_eV": {"+1": -2.94, "0": -1.21}}, "rev-vdW-DF2": {"program": "VASP, shifted towards our DFT code", "charge": 1, "energy_eV": -2.59}, "agreement": {"on_the_sign": "they agree", "spread_eV": 0.82, "spread_as_percent_of_the_mean_size": 34}}, "explaining_quantities": {"about": "These are for the first supercell, and the charges that came out stable, except those whose energy is only an estimate. Each functional relaxes from the last one's structure, and stops once it's predicted to gain under 8 meV more (16 in r²SCAN, after its first step), so distances may be a few hundredths of an Å off its own minimum, or still the last one's. One k-point can split bonds that should be equal, by as much as 6% for a soft centre in a narrow gap, and so a splitting of that size doesn't show a real distortion. A guest's move off its site may be false too. Orbitals are Kohn–Sham ones at the supercell's one k-point, which misses the band edges, and count from that functional's own valence-band top with no correction for the cell's charge, so they aren't transition levels. The nearest atoms needn't all be bonded.", "host_band_edges_on_r²SCAN's_structure_with_the_mean_potentials_aligned": {"r²SCAN": {"valence_band_top_eV": 0.0, "conduction_band_bottom_eV": 0.79}, "HSE06": {"valence_band_top_eV": -0.82, "conduction_band_bottom_eV": 1.21}}, "host_static_permittivity_in_r²SCAN_principal_values": [9.2, 9.2, 9.2], "r²SCAN": {"moments_and_shares": "within VASP's atomic spheres", "nearest_atoms_of_the_replaced_atom_Å": {"O": [1.84, 1.84]}, "by_charge": {"+1": {"nearest_atoms_Å": {"O": [2.34, 2.34, 2.55, 2.56]}, "guest_off_its_site_Å": 0.82, "largest_move_of_a_host_atom_Å": 0.85, "the_cell's_moment_μB": 0, "highest_filled_orbital": {"eV": -0.17, "percent_on_the_guest": 0}, "lowest_empty_orbital": {"eV": 1.02, "percent_on_the_guest": 2}}}}, "HSE06": {"moments_and_shares": "Hirshfeld's and Voronoi's, in our DFT code", "nearest_atoms_of_the_replaced_atom_Å": {"O": [1.84, 1.84]}, "by_charge": {"+1": {"nearest_atoms_Å": {"O": [2.31, 2.32, 2.59, 2.6]}, "guest_off_its_site_Å": 0.84, "largest_move_of_a_host_atom_Å": 0.81, "the_cell's_moment_μB": 0, "highest_filled_orbital": {"eV": -0.16, "percent_on_the_guest": 0}, "lowest_empty_orbital": {"eV": 2.23, "percent_on_the_guest": 2}}, "0": {"nearest_atoms_Å": {"O": [2.32, 2.34, 2.53, 2.54]}, "guest_off_its_site_Å": 0.78, "largest_move_of_a_host_atom_Å": 0.8, "the_cell's_moment_μB": 1, "moment_on_the_guest_μB": 0.02, "highest_filled_orbital": {"eV": 1.47, "percent_on_the_guest": 2}, "lowest_empty_orbital": {"eV": 2.26, "percent_on_the_guest": 2}}}}, "DD-RSH-CAM": {"moments_and_shares": "Hirshfeld's and Voronoi's, in our DFT code", "nearest_atoms_of_the_replaced_atom_Å": {"O": [1.84, 1.84]}, "by_charge": {"+1": {"nearest_atoms_Å": {"O": [2.32, 2.33, 2.57, 2.58], "Cu": [2.89]}, "guest_off_its_site_Å": 0.92, "largest_move_of_a_host_atom_Å": 0.81, "the_cell's_moment_μB": 0, "highest_filled_orbital": {"eV": -0.1, "percent_on_the_guest": 0}, "lowest_empty_orbital": {"eV": 2.62, "percent_on_the_guest": 2}}, "0": {"nearest_atoms_Å": {"O": [2.31, 2.33, 2.51, 2.52]}, "guest_off_its_site_Å": 0.84, "largest_move_of_a_host_atom_Å": 0.81, "the_cell's_moment_μB": 1, "moment_on_the_guest_μB": 0.0, "highest_filled_orbital": {"eV": 1.61, "percent_on_the_guest": 2}, "lowest_empty_orbital": {"eV": 2.98, "percent_on_the_guest": 2}}}}}, "structure": {"host": {"relaxed_in": "r²SCAN", "relaxed_by": "our DFT code", "origin_choice": 2, "cell": {"a": 4.247}, "sites": [["Cu", "4b", 0, 0, 0], ["O", "2a", 0.25, 0.25, 0.25]], "starting_structure": "a measured one from the Crystallography Open Database"}, "defect_in_r²SCAN": {"supercell_vectors_Å": [[0.0, -4.247, -8.493], [-8.493, 0.0, 4.247], [-4.247, 8.493, 0.0]], "the_16_nearest_atoms_from_the_guest_by_charge_Å": {"+1": [["O", 1.89, 0.68, 1.2], ["O", -0.58, -1.78, -1.4], ["O", -2.34, 0.44, 0.9], ["O", -0.42, 2.3, -1.03], ["Cu", -2.15, 2.14, -0.09], ["Cu", 0.89, 1.76, 2.32], ["Cu", -1.83, -0.61, 2.39], ["Cu", 0.67, 1.76, -2.46], ["Cu", -1.7, -0.81, -2.49], ["Cu", -1.61, -2.83, -0.3], ["Cu", 2.92, 1.61, 0.01], ["Cu", 0.54, -2.7, 2.2], ["O", -0.44, -1.54, 3.22], ["Cu", 0.56, 3.56, -0.09], ["Cu", -3.58, -0.53, -0.09], ["Cu", 2.76, -0.61, -2.28]]}}}, "notes": {"on all the methods": ["Charges from +1 to −1 were calculated, in a supercell of 54 atoms whose images lie 9.5 Å apart. There, at one mean-value k-point, away from Γ, VASP relaxed 14 defect structures with PBEsol, and then, with r²SCAN, the best at each charge that the defect held. A relaxation stops, often at its first step in the second functional, once it is predicted to gain under 4 meV more in the first or 8 meV in the second (16 after its first step), and that gain is counted. One that runs out of steps may have up to 50 meV left. The size correction (after Kumagai and Oba) uses a static permittivity of 9.2. Of the structures in PBEsol, 4 began from random distortions, at a charge of +1. Where PBEsol left other forms near the best there, the lowest few were relaxed in r²SCAN too. That stage found no clearly lower state that is counted.", "At a charge of −1 the extra electrons spread widely from each of the search's usual starting structures that settled in PBEsol, whose conduction band lies too low. So three distorted starting structures were relaxed again at a k-point where that band lies 0.52 eV higher. None gave a settled structure with those electrons localised in the gap. A DX centre isn't ruled out.", "Only the nearest neighbours are listed, so longer bonds may be left out.", "Every value leaves out spin–orbit coupling, which in r²SCAN narrows the host's gap by 0.09 eV (11%).", "The host was relaxed with its symmetry kept. On a coarser k-mesh that both codes took, VASP's gap with the supercell's PAW files differs from our DFT code's in HSE06 by +0.007 eV (+0.4%), and in DD-RSH-CAM by +0.018 eV (+0.8%).", "DD-RSH-CAM's share of exact exchange comes from the electronic permittivity in r²SCAN, and wasn't made self-consistent. Fitted to the screening in the random-phase approximation on r²SCAN's bands, its inverse range is 1.37 Å⁻¹.", "The search can still miss a lower structure. In 91 settled defects of a random sample, twelve further random starting structures at each charge that they held lowered the least energy at some Fermi level by over 0.1 eV in 11, in r²SCAN's first supercell. The median of those falls was 0.4 eV (17% of the gap), and the largest 1.9 eV. Counting unstable charges too, 27 of 424 states fell by over 0.1 eV. This record's values include no such further random structures.", "To scale any error here, 0.1 eV is 4.9% of this crystal's gap in HSE06. The tests and other runs of ours that the methods' notes cite mostly used earlier builds of the programs."], "on r²SCAN": ["Aligned by the mean electrostatic potential, HSE06's valence-band top lies 0.82 eV below r²SCAN's, and its conduction-band bottom 0.42 eV above r²SCAN's, whose gap is 0.79 eV with the supercell's settings. Unless it is said below, a deep level stays put while those edges move, so its depth changes by that edge's shift.", "With r²SCAN, VASP also relaxed the states that are stable or nearly so in a larger supercell, of 120 atoms whose images lie 12.7 Å apart, and corrected them likewise. That changed their energies by +0.01 eV at +1. The results include those changes, while the structures are the first cell's. Any other charge takes the change of the nearest one that was repeated. Counting from the valence-band top, the first cell alone gave (+1/0) shallow, about 0.15 eV from the conduction-band bottom by a hydrogen-like model.", "The level (+1/0) is shallow: no deeper state of its electron was found by a search that began in PBEsol, and a hydrogen-like model with a calculated band mass of 0.92 free-electron masses binds it by roughly 0.15 eV.", "At a charge of +1, it has 4 O at 2.34 to 2.56 Å, where Cu had 2 O at 1.84 Å, and lies 0.8 Å off the site, and one Cu atom has moved 0.8 Å away from the defect's site.", "These energies put the crystal 34 meV per atom above its competing phases of other formulas, so it is taken as level with them, which narrows the chemical potentials' range or fixes them.", "These further numbers aren't settled. A state at a charge of 0 isn't counted, since some of the charge is in a band. If it is counted, then by r²SCAN's own states, at +1 and 0, (+1/0) lies 0.55 eV inside the conduction band. A carrier in a wide orbital is counted from its band edge there, and moves with it from r²SCAN to HSE06. The energy of so spread an electron depends on the cell. At its one k-point, the perfect crystal's lowest empty level lies 0.35 eV above the conduction-band bottom.", "O₂ is taken as no richer than at 1000 K and 1 bar, and all else is at 0 K.", "The supercell's shape and volume were held, and the strain around this Sr reaches its images, so the formation energies may be too high or too low.", "The chemical potentials rest on energies at 0 K in r²SCAN, by our DFT code, of the elements, the host and any competing phases, each relaxed within its symmetry and searched for lower magnetic states in small cells. Those phases were picked from lists of known and predicted crystals by earlier calculations and learned potentials' estimates, so one may have been missed. Unmeasured cells that seem to be only the host with a little of the guest weren't counted."], "on HSE06": ["Our DFT code then relaxed the perfect cell and two of the defect's structures in HSE06, on the same lattice. The perfect cell's atoms moved by up to 0.01 Å, which gained 0.01 eV, and the defect's structures were given the same moves beforehand. The valence-band top is the perfect cell's highest level, moved by HSE06's step from its k-point to the true top, and the gap of 2.0 eV is HSE06's by our DFT code.", "A carrier is widely spread in the hybrid. Such an electron's level is less sure.", "At each structure's end our DFT code searched for a lower electronic state, with the net spin free. The atoms were held in that search, so it can miss a state that is lower only once they have moved. For the states that count it found none more than 0.03 eV lower.", "With r²SCAN, VASP also relaxed the states that are stable or nearly so in a larger supercell, of 120 atoms whose images lie 12.7 Å apart, and corrected them likewise. That changed their energies by +0.01 eV at +1. HSE06 wasn't run in that cell, and its energies at those charges are given the same changes. Any other charge takes the change of the nearest one that was repeated.", "As the Fermi level rises through the gap, the defect's charge goes from +1 to 0. (+1/0) lies 1.73 eV above the valence-band top and 0.30 eV below the conduction-band bottom. No negative state was found to be stable in the gap.", "Counting from the valence-band top, the study from r²SCAN's energies, in the same gap, has (+1/0) shallow, about 0.15 eV from the conduction-band bottom by a hydrogen-like model.", "At a charge of +1, it has 4 O at 2.31 to 2.60 Å, where Cu had 2 O at 1.84 Å, and lies 0.8 Å off the site, and one Cu atom has moved 0.8 Å away from the defect's site. At a charge of 0, with one unpaired electron and 38% of the atoms' spin on three Cu, it has 4 O at 2.32 to 2.54 Å, where Cu had 2 O at 1.84 Å, and lies 0.8 Å off the site, and one Cu atom has moved 0.8 Å away from the defect's site.", "The defect's own relaxation in HSE06 gained 0.13 eV at +1 and 0.23 eV at 0. At a charge of 0 a carrier has a wide orbital, which in so small a cell gains up to 0.19 eV too much by exchange with itself, so it may be bound that much less.", "The following capture's numbers are only for information, and aren't settled, since a carrier has a wide orbital, which so small a cell confines. At a charge of 0 the defect can capture a hole from the valence-band top, which frees 1.73 eV. The atoms then move, by 3.8 amu^½ Å in mass-weighted distance, and give 0.19 eV to phonons, so the emission peaks at 1.54 eV. By the forces that set off that motion, the phonons' mean energy is 47 meV, and so the Huang–Rhys factor is 4.0. That makes the band 0.22 eV wide at half its height in the cold, and 0.26 eV at 300 K. The two states' parabolas cross 3.1 eV up, which is the classical barrier to capture without light. Any error in HSE06's gap passes into these energies."], "on DD-RSH-CAM": ["Our DFT code then relaxed the perfect cell and two of the defect's structures in DD-RSH-CAM, on the same lattice. The perfect cell's atoms moved by up to 0.01 Å, which gained 0.01 eV, and the defect's structures were given the same moves beforehand. The valence-band top is the perfect cell's highest level, moved by DD-RSH-CAM's step from its k-point to the true top, and the gap of 2.3 eV is DD-RSH-CAM's by our DFT code. DD-RSH-CAM's share of exact exchange falls from 100% at short range to 12% at long range, which is the inverse of the crystal's electronic permittivity, and is half way between at 0.3 Å. In our tests DD-RSH-CAM gives Cu₂O its measured gap, but makes those of CuCl, CuBr and CuI 0.5 to 0.8 eV too wide.", "A carrier that is widely spread in r²SCAN isn't shown to be localised in the hybrid. Such an electron's level is less sure.", "At each structure's end our DFT code searched for a lower electronic state, with the net spin held, since that search didn't finish in the perfect cell. The atoms were held in that search, so it can miss a state that is lower only once they have moved. For the states that count it found none more than 0.03 eV lower.", "With r²SCAN, VASP also relaxed the states that are stable or nearly so in a larger supercell, of 120 atoms whose images lie 12.7 Å apart, and corrected them likewise. That changed their energies by +0.01 eV at +1. DD-RSH-CAM wasn't run in that cell, and its energies at those charges are given the same changes. Any other charge takes the change of the nearest one that was repeated.", "As the Fermi level rises through the gap, the defect's charge goes from +1 to 0. (+1/0) lies 1.88 eV above the valence-band top and 0.46 eV below the conduction-band bottom. No negative state was found to be stable in the gap.", "Counting from the valence-band top, the study from r²SCAN's energies, in HSE06's gap of 2.0 eV, has (+1/0) shallow, about 0.15 eV from the conduction-band bottom by a hydrogen-like model.", "At a charge of +1, it has 4 O at 2.32 to 2.58 Å, where Cu had 2 O at 1.84 Å, and lies 0.9 Å off the site, and one Cu atom has moved 0.8 Å away from the defect's site. At a charge of 0, with one unpaired electron, it has 4 O at 2.31 to 2.52 Å, where Cu had 2 O at 1.84 Å, and lies 0.8 Å off the site, and one Cu atom has moved 0.8 Å away from the defect's site.", "The defect's own relaxation in DD-RSH-CAM gained 0.24 eV at +1 and 0.37 eV at 0.", "The following capture's numbers are only for information, and aren't settled, since a carrier has a wide orbital, which so small a cell confines. At a charge of 0 the defect can capture a hole from the valence-band top, which frees 1.88 eV. The atoms then move, by 3.6 amu^½ Å in mass-weighted distance, and give 0.21 eV to phonons, so the emission peaks at 1.66 eV. By the forces that set off that motion, the phonons' mean energy is 49 meV, and so the Huang–Rhys factor is 4.4. That makes the band 0.24 eV wide at half its height in the cold, and 0.28 eV at 300 K. The two states' parabolas cross 3.2 eV up, which is the classical barrier to capture without light. Any error in DD-RSH-CAM's gap passes into these energies."]}, "run_times": ["HSE06 single point, with a search for lower states, in our DFT code, 2 runs (54 atoms): 140 to 329 s each on 8 vCPUs (AMD EPYC).", "HSE06 relaxation, with a search for lower states, in our DFT code, 4 runs (54 atoms): 165 to 1,375 s each on 8 vCPUs (AMD EPYC, Intel Xeon).", "HSE06 band edges of the host in our DFT code (6 atoms): 7 s on 16 vCPUs (AMD EPYC).", "DD-RSH-CAM single point, with a search for lower states, in our DFT code, 2 runs (54 atoms): 287 to 2,139 s each on 8 vCPUs (AMD EPYC).", "DD-RSH-CAM relaxation, with a search for lower states, in our DFT code, 4 runs (54 atoms): 234 to 12,121 s each on 8 vCPUs (AMD EPYC, Intel Xeon).", "DD-RSH-CAM band edges of the host in our DFT code (6 atoms): 8 s on 16 vCPUs (AMD EPYC).", "HSE06 single point of a reference in our DFT code, 2 runs (1 atoms): 17 to 38 s each on 8 vCPUs (AMD EPYC).", "r²SCAN single point, with a search for lower states, in our DFT code, 2 runs (54 atoms): 36 to 105 s each on 8 vCPUs (AMD EPYC, Intel Xeon).", "r²SCAN single point of a reference in our DFT code, 2 runs (1 atoms): 3 to 4 s each on 8 vCPUs (AMD EPYC)."]}